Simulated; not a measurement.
{"formula": "Ag2HgGeTeSe3", "space_group": "Cm", "property": "surface energy and work function", "of": {"face": "(0 0 1)", "terminations": ["half a plane of Ag, with 2 Se at 1.48 Å beneath it as cut", "half a plane of Ag, with Te at 1.44 Å beneath it as cut"]}, "method": {"name": "r²SCAN+rVV10 on a slab", "program": "dft", "known_error": "In our r²SCAN tests, work functions were 0.2 eV too low on average and up to 0.7 (37 faces of 16 crystals), and five elements' mean surface energies within 21% of measurement; compounds' are untested."}, "notes": ["The surface stress is rough: in our test on one face of a metal, it went from 0.8 to 1.9 N/m with the mesh and the thickness.", "The cut leaves half of one plane on each side, and a face that ends in a whole plane can have very different values.", "The cut breaks 8.4 Ag–Se (2.59 to 2.66 Å) and 2.8 Ag–Te (2.80 Å) bonds per nm², for the two new faces together.", "The slab's two sides differ, so its energy and stress are their means, and any pair of numbers is in the order of the terminations.", "The slab is bare and stoichiometric. A learned potential (PET-OMat) chose its cut and starting positions, from which r²SCAN+rVV10 relaxed it, with its middle held. A reconstruction may have been missed, and no other thickness was tried.", "The values leave out spin–orbit coupling.", "The remaining notes are on the crystal's structure and ground state.", "r²SCAN+rVV10 puts Cu's and Ag's filled d levels too high, so such a compound's gap is typically 0.6 to 1.1 eV too narrow, and can close."], "caution": "Some of these results are doubtful; see the notes after them.", "structure": {"cell": {"a": 8.58, "b": 8.348, "c": 7.34, "beta": 124.38}, "sites": [["Ag", "4b", 0, 0.2219, 0], ["Hg", "2a", 0.4382, 0, 0.4843], ["Ge", "2a", 0.9499, 0, 0.4815], ["Te", "2a", 0.3164, 0, 0.7618], ["Se", "2a", 0.8292, 0, 0.7017], ["Se", "4b", 0.3602, 0.2722, 0.2441]], "relaxed_in": "r²SCAN+rVV10", "starting_structure": "a calculated one from the Open Quantum Materials Database", "slab": {"atoms": 24, "thickness_A": 18.2, "surface_cell": {"a": 5.99, "b": 5.99, "gamma": 91.6}}}, "values": {"mean_surface_energy_J_per_m2": 0.35, "work_function_eV": null, "mean_tensile_surface_stress_averaged_over_directions_N_per_m": 0.1, "outer_atoms_move_out_from_slab_middle_A": [{"Ag": -1.2}, {"Ag": -1.25}]}, "ground_state": {"method": "r²SCAN+rVV10", "program": "dft", "energy_above_hull_meV_per_atom": 30, "magnetic_order": "none"}, "notes_on_the_results": {"notes": ["The crystal has next to no gap, but the slab has one of 0.34 eV, and its Fermi level is taken at the middle of that. So its levels are unreliable, and aren't given as values.", "Relaxing moves Ag atoms by up to 1.3 Å, so the values are of a face that has rearranged, and may no longer end as it was cut.", "The atoms of so soft a crystal can stay where the learned potential left them, with forces under the limit, so the outer atoms' moves are unsure.", "The remaining notes are on the crystal's structure and ground state.", "The crystal's relaxation moved far from the starting structure."]}, "run_times": {"this_property": ["The learned potential PET-OMat, first guess at the structure, which DFT may not use (8 atoms): 10 s on 4 vCPUs (AMD EPYC).", "The learned potential PET-OMat, screening and relaxations of candidate slabs, 3 runs (at most 112 atoms): from 53 s (1 face) to 3.6 min (13 faces) on 16 vCPUs (Intel Xeon), summing to 5.6 min.", "r²SCAN+rVV10 relaxation in a fixed cell, 4 runs (cell with vacuum): from 2.8 min (24 atoms, 49 k-points, 8 steps) to 7.6 min (48 atoms, 20 k-points, 9 steps) on 16 vCPUs (AMD EPYC), summing to 21 min.", "r²SCAN+rVV10 single point, 7 runs: from 42 s (8 atoms, 1,100 k-points) to 4.4 min (48 atoms, 40 k-points, cell with vacuum) on 16 vCPUs (AMD EPYC), summing to 21 min.", "r²SCAN+rVV10 single point with band energies, 3 runs (cell with vacuum): from 2.9 min (24 atoms, 100 k-points, bands at 38 k-points) to 5.9 min (48 atoms, 40 k-points, bands at 17 k-points) on 16 vCPUs (AMD EPYC), summing to 14 min.", "Together these used 16 vCPU-hours.", "These runs were for 4 cuts of its faces together."]}}